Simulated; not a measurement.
{"formula": "HfNb2Al4", "space_group": "I4/mmm", "property": "Bader charges", "method": {"name": "r²SCAN, with Bader's analysis of the density", "program": "our DFT code", "known_error": "In our tests on over 100 crystals, our DFT code's and VASP's mean charges of an element differed by 0.01 e in the median, and by about 0.3 e at most, in perchlorates, where our DFT code's match a calculation with all the electrons."}, "notes": ["A Bader charge is not an oxidation state: in a salt it's usually smaller, and in an alloy it also counts how the atoms share the space.", "Our own script averages the atoms' charges, and gives any maximum of the density on a bond between two like atoms of a non-metal or metalloid to those atoms.", "Electrons between the atoms, as in an electride, count as an atom's unless the density has a maximum there.", "The values leave out spin–orbit coupling."], "values": {"mean_charges_e": {"Hf": 1.31, "Nb": 0.07, "Al": -0.36}, "mean_basin_volumes_Å3": {"Hf": 17.1, "Nb": 18.2, "Al": 17.1}}, "structure": {"cell": {"a": 6.706, "c": 5.411}, "sites": [["Hf", "2a", 0, 0, 0], ["Nb", "4d", 0, 0.5, 0.25], ["Al", "8h", 0.3049, 0.3049, 0]], "relaxed_in": "r²SCAN", "starting_structure": "a calculated one from the Alexandria database"}, "ground_state": {"method": "r²SCAN", "program": "our DFT code", "energy_above_hull_meV_per_atom": 52, "magnetic_order": "none"}, "run_times": {"this_property": ["Our DFT code, r²SCAN single point with Bader charges (7 atoms, 9×9×9 k-mesh): 19 s on 4 vCPUs (AMD EPYC)."]}}